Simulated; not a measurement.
{"formula": "SrCa2", "space_group": "P-3m1", "property": "optical response and colour of a metal", "method": {"name": "r²SCAN", "program": "dft", "known_error": "In our tests on 21 metals, its reflectance near 633 nm missed the measured one by 4 percentage points in the median, but by 19 to 28 in copper, TiN and AuAl₂, and in an earlier test by 38 in VN."}, "notes": ["The spectrum is that of independent particles, without local fields or spin–orbit coupling. The free electrons' damping isn't calculated, but taken as 0.1 eV. The transitions between bands are smeared by 0.1 eV, and their lifetimes, which would smooth peaks and dips, are left out.", "A reflectance is a flat surface's at normal incidence, and the colour is that of its mirror reflection in daylight. They and ε are means over polarisations. The film is free-standing and has that mean ε, and the sunlight is AM1.5G. The sphere is far smaller than the wavelength, and a value for a range is a mean over photon energy.", "These are the figures of the magnetic order that is given, and can change much with that order. The plasma energy and colour can be far off if the moments are false.", "The lowest plasmon is taken as the first energy at which ε₁ rises through zero with an ε₂ under 2, or under 5 if that zero is sharp. The strongest peak of energy loss can lie far higher."], "caution": "The crystal's structure or ground state is in some doubt; see the notes after the results.", "structure": {"cell": {"a": 4.067, "c": 9.914}, "sites": [["Sr", "1a", 0, 0, 0], ["Ca", "2d", "1/3", "2/3", 0.3409]], "relaxed_in": "r²SCAN", "starting_structure": "a calculated one from the Alexandria database"}, "values": {"unscreened_plasma_energy_of_free_electrons_eV": 3.52, "least_unscreened_plasma_energy_over_polarisations_eV": 3.38, "polarisation_of_plasmon_and_onset": "none, as they are those of the mean ε", "lowest_plasmon_eV": 4.09, "interband_onset_eV": null, "width_of_clear_window_above_plasmon_eV": 0.0, "reflectance_percent": {"450 nm": 64, "550 nm": 76, "633 nm": 77, "650 nm": 77}, "permittivity_at_633_nm": {"ε1": -9.1, "ε2": 4.4}, "interband_ε2": {"0.5 eV": 58, "0.75 eV": 33, "1 eV": 20, "1.25 eV": 16, "1.5 eV": 12, "2 eV": 4.0, "3 eV": 1.9, "5 eV": 2.3}, "plasmonic_quality_−ε1/ε2_at_633_nm": 2.1, "colour_CIELAB": {"L*": 90, "a*": -3, "b*": 9, "C*": 10}, "sunlight_absorbed_by_an_opaque_piece_percent": 27, "daylight_through_a_10_nm_film_percent": 64, "width_of_hyperbolic_range_eV": 0.0, "absorption_of_a_small_sphere_in_water_um2_per_um3": {"400 to 700 nm": 81, "700 to 1350 nm": 6.1}, "mean_interband_ε2_from_800_to_2500_nm": 25}, "ground_state": {"method": "r²SCAN", "program": "dft", "energy_above_hull_meV_per_atom": 30, "magnetic_order": "ferromagnetic", "kind_of_order_is_decided_in_this_method": false}, "notes_on_the_results": {"notes": ["The free electrons' plasma energy is 3.52 eV (3.6 across c and 3.4 along c). With the transitions between bands, the lowest plasmon lies at 4.09 eV, where the mean ε₁ rises through zero and ε₂, with the free electrons' part, is 1.1. By axis, the lowest plasmons are: 4.06 eV across c and 4.15 eV along c.", "Up to 8 eV, the mean ε₂ of the transitions between bands has a local peak of 2.9 at 5.4 eV. It is already over 1 at 0.3 eV, the lowest energy that is looked at, so no onset is given. But it falls under 1 higher up. Counting only energies below 5 eV, it stays there longest from 3.77 eV, and that stretch ends at 4.05 eV. It is over 1 at the plasmon, so no clear window, in which it would stay under 1, opens there.", "Between 0.5 and 5 eV, a small sphere of it in water absorbs with its most prominent peak at 2.67 eV, where its cross-section for each volume is 160 μm² per μm³ and ε is −3.6 + 1.8i for the polarisation that absorbs most. The sphere's plasmon needs ε₁ near −3.5 and a small ε₂.", "From 5.33 eV to 5.65 eV, ε₁ is negative for one polarisation and positive for another, and that is the widest of several such stretches. But to count as hyperbolic it has to be larger in size than ε₂ in both, and no such range is 0.05 eV wide. Within that stretch it comes nearest at 5.37 eV, where ε is −0.24 + 3.0i across c and 0.20 + 2.8i along c.", "The remaining notes are on the crystal's structure and ground state.", "Another structure of this formula, one built by analogy in space group P-62m, lies 29 meV per atom below the crystal.", "The magnetic order is undecided, since a rougher run with opposed spins, which are slight within the atomic spheres, ended near or below parallel spins and wasn't followed up. DFT often gives a metal weak moments that the real one lacks, so this one's may not be real."]}, "run_times": {"this_property": ["r²SCAN single point with independent-particle optics (3 atoms, 1,792 k-points, 69 bands, k·p interpolation between the k-points, spin-polarised): 1.9 min on 4 vCPUs (AMD EPYC)."]}}